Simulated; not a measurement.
{"material": "amorphous AlN", "defect": "interstitial N", "method": "These results are calculated by density functional theory, in the hybrid HSE06 unless a key names another functional. The film is modelled by 6 periodic cells, with no surface, which were chosen from 12 for a low energy and a wide gap. First the learned potential PET-MAD-S 1.6 quenched them from the melt at about 100 K/ps, with springs to keep hot anions from pairing. r²SCAN then aged each by keeping whichever of over 100 local disturbances lowered it, and r²SCAN+rVV10 relaxed it to zero stress. Plain r²SCAN then relaxed its atoms once more. Each site is a random hollow of a cell. The film only relaxes about the defect, and isn't melted or annealed with it. The search can move the defect by a bond or more, and to another place at each charge. Our plane-wave PAW DFT code relaxed each charge at fixed volume and spin, first in r²SCAN (500 eV) from distorted starts and from the neighbouring charges' structures, and then in HSE06 (450 eV) from the best of those, at the k-point (¼, ¼, ¼), with Γ too for the band edges. Spin–orbit coupling and zero-point motion are left out. Charged cells have Kumagai and Oba's correction, and vertical levels that of Gake et al., both in our own code, with the film's dielectric constants from perturbation theory in r²SCAN, at Γ in one to three of its cells.", "known_error": "In our tests, mostly on vacancies, H and main-group guests in oxides and nitrides, a site's thermodynamic level in HSE06 moved by 0.05 eV in VASP at the same structures (root mean square), by 0.2 in a cell four times as large, and by 0.2 with 60% more starts, which moved a mean of six sites by 0.1. Most hardly moved, and a few by 1 eV or more. Those starts moved HSE06's vertical levels by 0.4 eV, and formation energies in both HSE06 and r²SCAN by 0.2, apart from two sites in Si₃N₄. Where we compared them, HSE06's gaps of such cells lay from about 1.5 eV under measured ones (SiO₂ and AlN) to about 1 over (Nb₂O₅), so whether a level near an edge is in a real film's gap isn't settled.", "check_against_measurements": "We found no measured level of an identified defect in an amorphous nitride. In HSE06, eleven vertical levels in amorphous oxides were 0.9 eV from measured absorption, photoemission and detrapping energies (root mean square), which misses our bar of 0.6, though an absorption also has the attraction that these leave out. The error in a change was 1.2 eV, against 2.1 for predicting none. HSE06's thermodynamic levels in two silicate glasses failed against redox potentials in melts: under 80% of pairs were in order, and changes were worse than predicting none. A melt compensates each charge and these cells don't, and the errors follow the defect's charge, by about 1 eV for each unit.", "definitions": "A level is the Fermi level at which two relaxed charges are equal in energy, whatever barrier lies between them. A vertical level keeps the atoms of its first charge, and has no attraction between electron and hole. Each method's edges are its own highest filled and lowest empty levels of the same cell with nothing added. They can be tail states, and they and the film's own traps can lie on the miscoordinated atoms that a fast quench leaves. U is the level at which a charge gains an electron less that at which it loses one. It is given only at sites where every carrier is on or beside the defect, so its mean needn't be the difference of the mean levels. A carrier counts as spread if under about half of it lies in a sphere of 15 atoms' volume. So small a cell can't hold a shallow, hydrogen-like state. A state with no unpaired electron is spin-restricted. Each method has its own state of each charge, which is the lowest that it found, except that one with a spread carrier has to be 0.7 eV lower to count, and one with a carrier trapped elsewhere 0.5 eV. Charges that weren't tried can be lower, as the film itself can trap further carriers. A bond is any contact within 0.45 Å of the covalent radii's sum that no third atom bridges at over 80°. Formation energies have the Fermi level at the method's own valence edge, and exchange atoms with N₂ molecules. They leave out what the glass itself gained, where undoing the defect shows a gain. An atom's spin or share is that in its Voronoi cell.", "charges_tried": ["+1", "0", "−1", "−2", "−3"], "site": "6 of 6", "place_angstrom": [9.65, 8.22, 0.8], "the_host_cells_atoms_by_number_of_bonds_in_r2scan": {"Al": {"4": 51, "5": 3}, "N": {"3": 1, "4": 49, "5": 4}}, "structure_before_relaxing_made_from_the_r2scan_host": {"lattice_angstrom": [[10.345, -0.01, -0.03], [-0.01, 10.449, 0.136], [-0.03, 0.136, 10.866]], "positions_angstrom": {"Al1": [2.64, 5.75, 8.43], "Al2": [3.62, 6.28, 2.15], "Al3": [2.04, 7.48, 6.22], "Al4": [5.3, 8.12, 1.53], "Al5": [7.94, 7.96, 10.66], "Al6": [5.84, 3.14, 5.08], "Al7": [6.92, 2.48, 2.46], "Al8": [7.65, 4.36, 9.12], "Al9": [6.53, 1.86, 7.75], "Al10": [9.34, 6.82, 5.36], "Al11": [10.36, 9.59, 3.05], "Al12": [4.44, 0.67, 1.73], "Al13": [5.62, 0.11, 3.79], "Al14": [2.45, 4.37, 10.92], "Al15": [2.85, 9.92, 7.93], "Al16": [1.67, 7.42, 3.79], "Al17": [7.8, 7.5, 7.73], "Al18": [8.33, 1.03, 4.96], "Al19": [0.64, 2.03, 5.98], "Al20": [1.8, 2.66, 8.92], "Al21": [5.23, 5.73, 10.55], "Al22": [6.14, 2.59, 10.86], "Al23": [9.36, 6.73, 2.47], "Al24": [0.4, 8.05, 8.86], "Al25": [0.54, 1.56, 3.34], "Al26": [3.15, 2.39, 3.88], "Al27": [5.68, 9.65, 6.61], "Al28": [4.69, 4.04, 8.49], "Al29": [10.06, 10.11, 10.99], "Al30": [8.53, 9.84, 7.49], "Al31": [0.27, 9.4, 5.95], "Al32": [2.78, 9.32, 10.89], "Al33": [9.11, 4.09, 4.35], "Al34": [3.48, 5.15, 5.01], "Al35": [10.17, 5.59, 10.41], "Al36": [7.68, 0.61, 10.3], "Al37": [5.56, 6.44, 7.21], "Al38": [9.65, 2.34, 0.02], "Al39": [3.6, 1.76, 6.74], "Al40": [4.8, 7.65, 4.52], "Al41": [7.97, 4.5, 6.61], "Al42": [4.19, 0.7, 9.64], "Al43": [6.62, 5.7, 3.8], "Al44": [1.18, 4.6, 2.5], "Al45": [5.08, 8.02, 9.23], "Al46": [2.92, 10.09, 4.82], "Al47": [0.63, 4.9, 7.14], "Al48": [1.4, 7.38, 0.96], "Al49": [4.95, 3.97, 2.18], "Al50": [7.71, 8.61, 4.57], "Al51": [1.81, 1.55, 1.06], "Al52": [8.36, 4.76, 1.29], "Al53": [7.67, 10.29, 2.05], "Al54": [9.46, 1.95, 8.0], "N55": [5.98, 4.13, 9.87], "N56": [0.46, 7.91, 2.46], "N57": [3.27, 7.87, 1.24], "N58": [9.7, 2.33, 4.52], "N59": [6.03, 7.5, 10.78], "N60": [3.22, 0.49, 0.4], "N61": [3.07, 8.22, 4.76], "N62": [5.84, 9.87, 2.08], "N63": [0.7, 6.13, 8.79], "N64": [7.28, 4.28, 4.94], "N65": [0.55, 7.65, 5.19], "N66": [1.05, 10.38, 4.45], "N67": [7.84, 1.72, 0.98], "N68": [8.13, 6.94, 3.87], "N69": [2.37, 2.3, 5.52], "N70": [3.87, 0.68, 3.49], "N71": [0.99, 8.83, 10.5], "N72": [4.44, 6.21, 8.76], "N73": [2.98, 4.07, 9.14], "N74": [9.6, 5.1, 5.93], "N75": [1.31, 5.5, 0.75], "N76": [8.6, 8.37, 6.25], "N77": [0.31, 0.53, 1.61], "N78": [4.03, 4.94, 0.94], "N79": [1.45, 8.81, 7.45], "N80": [6.04, 1.22, 9.56], "N81": [8.82, 8.44, 8.93], "N82": [5.07, 6.1, 5.5], "N83": [7.96, 3.04, 7.82], "N84": [8.89, 6.48, 0.65], "N85": [5.23, 2.29, 1.53], "N86": [1.81, 2.74, 2.59], "N87": [3.94, 10.38, 6.47], "N88": [1.17, 2.86, 10.68], "N89": [6.04, 8.19, 7.69], "N90": [8.58, 10.01, 3.69], "N91": [6.69, 1.64, 4.13], "N92": [2.9, 1.29, 8.42], "N93": [3.86, 9.33, 9.39], "N94": [2.34, 5.64, 6.58], "N95": [5.27, 6.83, 2.89], "N96": [7.3, 5.74, 7.82], "N97": [5.13, 2.9, 6.97], "N98": [8.31, 9.46, 0.56], "N99": [9.69, 4.82, 2.73], "N100": [4.41, 3.75, 4.01], "N101": [9.81, 0.56, 6.61], "N102": [7.1, 0.41, 6.77], "N103": [9.38, 1.06, 9.64], "N104": [6.82, 4.38, 2.23], "N105": [5.96, 9.05, 4.88], "N106": [8.92, 4.17, 10.49], "N107": [0.53, 3.06, 7.61], "N108": [2.39, 5.72, 3.46], "N109": [9.65, 8.22, 0.8]}}, "gap_in_hse06_ev": 3.47, "gap_in_r2scan_ev": 2.75, "levels": [{"charges": "+1/0", "above_valence_edge_in_hse06_ev": 1.16, "below_conduction_edge_in_hse06_ev": 2.31, "above_valence_edge_in_r2scan_ev": 0.46}, {"charges": "0/−1", "above_valence_edge_in_hse06_ev": 1.07, "below_conduction_edge_in_hse06_ev": 2.4, "above_valence_edge_in_r2scan_ev": 0.53}, {"charges": "−1/−2", "above_valence_edge_in_hse06_ev": 2.98, "below_conduction_edge_in_hse06_ev": 0.49, "above_valence_edge_in_r2scan_ev": 2.14}, {"charges": "−2/−3", "above_valence_edge_in_hse06_ev": 2.27, "below_conduction_edge_in_hse06_ev": 1.19, "above_valence_edge_in_r2scan_ev": 1.84}, {"charges": "+1/−1", "above_valence_edge_in_hse06_ev": 1.12, "below_conduction_edge_in_hse06_ev": 2.35, "above_valence_edge_in_r2scan_ev": 0.49}, {"charges": "−1/−3", "above_valence_edge_in_hse06_ev": 2.63, "below_conduction_edge_in_hse06_ev": 0.84, "above_valence_edge_in_r2scan_ev": 1.99}], "vertical_levels": [{"from_charge": "0", "to_charge": "−1", "above_valence_edge_in_hse06_ev": 2.59, "below_conduction_edge_in_hse06_ev": 0.88}, {"from_charge": "−2", "to_charge": "−3", "above_valence_edge_in_hse06_ev": 3.63, "below_conduction_edge_in_hse06_ev": -0.16, "notes_on_hse06": ["Here it lies within the conduction band."]}, {"from_charge": "−3", "to_charge": "−2", "above_valence_edge_in_hse06_ev": 1.33, "below_conduction_edge_in_hse06_ev": 2.14}], "u_by_charge_in_hse06_ev": {"0": -0.09, "−1": 1.91, "−2": -0.7}, "states_in_hse06": [{"charge": "+1", "unpaired_electrons": 0, "carriers": "on or beside the defect", "lowest_of_the_charges_tried_at_fermi_levels": "below 1.12 eV", "formation_energy_in_hse06_ev": 0.72, "formation_energy_in_r2scan_ev": 1.27, "correction_included_in_hse06_ev": 0.24, "bonds_of_the_added_N": "N at 1.57, Al at 1.97, Al at 2.01, Al at 2.04, Al at 2.21 Å", "N_atoms_that_moved_over_1.2_angstrom_and_may_have_moved_the_defect": 2, "new_bonds_between_anions": ["N67–N77 at 1.49 Å", "N77–N109 at 1.57 Å"], "unpaired_electrons_tried_in_either_method": [0, 2], "starts": {"HSE06": 1, "r²SCAN": 21}, "largest_force_ev_per_angstrom": 0.018, "relaxed_positions_of_atoms_that_moved_over_0.15_angstrom": {"Al22": [5.88, 2.72, 10.76], "Al25": [0.32, 1.69, 3.32], "Al29": [9.99, 10.01, 10.85], "Al36": [7.68, 0.68, 10.44], "Al38": [9.89, 2.47, -0.14], "Al53": [7.66, 10.09, 2.15], "N67": [8.1, 1.44, 1.4], "N77": [-0.78, 1.68, 1.61], "N88": [1.33, 2.83, 10.64], "N109": [10.53, 10.89, 1.59]}}, {"charge": "0", "unpaired_electrons": 1, "carriers": "on or beside the defect", "formation_energy_in_hse06_ev": 1.88, "formation_energy_in_r2scan_ev": 1.73, "bonds_of_the_added_N": "Al at 1.81, Al at 1.85, Al at 1.89, Al at 1.90 Å", "N_atoms_that_moved_over_1.2_angstrom_and_may_have_moved_the_defect": 2, "new_bonds_between_anions": ["N81–N98 at 1.39 Å"], "atoms_with_most_spin": [{"atom": "N98", "spin": 0.61, "from_the_added_atom_angstrom": 2.6, "bonds": "N at 1.39, Al at 1.83, Al at 1.92 Å"}, {"atom": "N81", "spin": 0.2, "from_the_added_atom_angstrom": 2.7, "bonds": "N at 1.39, Al at 1.88, Al at 1.95, Al at 2.07 Å"}], "unpaired_electrons_tried_in_either_method": [1, 3], "starts": {"HSE06": 1, "r²SCAN": 22}, "largest_force_ev_per_angstrom": 0.007, "relaxed_positions_of_atoms_that_moved_over_0.15_angstrom": {"Al5": [7.9, 7.85, 10.86], "Al18": [8.27, 1.1, 4.8], "Al22": [6.27, 2.5, 10.82], "Al30": [8.4, 10.01, 7.12], "Al36": [7.73, 0.27, 9.99], "N81": [8.79, 8.15, 9.15], "N98": [8.24, 9.25, -2.04], "N102": [7.0, 0.54, 6.52], "N109": [8.36, 9.41, 0.6]}}, {"charge": "−1", "unpaired_electrons": 0, "carriers": "on or beside the defect", "lowest_of_the_charges_tried_at_fermi_levels": "above 1.12 eV and below 2.63 eV", "formation_energy_in_hse06_ev": 2.95, "formation_energy_in_r2scan_ev": 2.26, "correction_included_in_hse06_ev": 0.1, "bonds_of_the_added_N": "Al at 1.87, Al at 1.88, Al at 1.91, Al at 1.95 Å", "N_atoms_that_moved_over_1.2_angstrom_and_may_have_moved_the_defect": 2, "new_bonds_between_anions": ["N67–N77 at 1.53 Å"], "unpaired_electrons_tried_in_either_method": [0, 2], "starts": {"HSE06": 2, "r²SCAN": 24}, "largest_force_ev_per_angstrom": 0.012, "relaxed_positions_of_atoms_that_moved_over_0.15_angstrom": {"Al11": [10.44, 9.69, 3.16], "Al19": [0.66, 1.52, 5.49], "Al25": [-0.1, 2.01, 2.7], "Al26": [3.0, 2.36, 3.86], "Al31": [0.22, 9.25, 6.04], "Al38": [9.86, 2.6, -0.25], "Al52": [8.47, 4.54, 1.31], "N58": [9.6, 2.26, 4.41], "N66": [1.03, 10.3, 4.7], "N67": [7.72, 1.66, 1.09], "N77": [-1.44, 2.56, 1.49], "N88": [1.32, 2.85, 10.69], "N106": [8.97, 4.33, 10.3], "N107": [0.54, 3.13, 7.77], "N109": [10.74, 10.89, 1.74]}}, {"charge": "−2", "unpaired_electrons": 1, "carriers": "on or beside the defect", "formation_energy_in_hse06_ev": 5.93, "formation_energy_in_r2scan_ev": 4.4, "correction_included_in_hse06_ev": 0.48, "bonds_of_the_added_N": "Al at 1.88, Al at 1.90, Al at 1.92, Al at 1.96 Å", "N_atoms_that_moved_over_1.2_angstrom_and_may_have_moved_the_defect": 2, "atoms_with_most_spin": [{"atom": "N77", "spin": 0.5, "from_the_added_atom_angstrom": 2.9, "bonds": "Al at 1.84, Al at 1.94, Al at 1.95, Al at 1.97 Å"}, {"atom": "N67", "spin": 0.34, "from_the_added_atom_angstrom": 3.6, "bonds": "Al at 1.86, Al at 1.87, Al at 1.92, Al at 1.94 Å"}], "unpaired_electrons_tried_in_either_method": [1], "starts": {"HSE06": 1, "r²SCAN": 25}, "largest_force_ev_per_angstrom": 0.009, "relaxed_positions_of_atoms_that_moved_over_0.15_angstrom": {"Al7": [7.3, 2.59, 2.49], "Al11": [10.44, 9.73, 3.18], "Al19": [0.68, 1.64, 5.69], "Al22": [5.98, 2.55, 10.87], "Al25": [0.02, 2.01, 2.85], "Al31": [0.25, 9.3, 6.06], "Al38": [9.78, 2.56, -0.04], "Al52": [8.51, 4.64, 1.33], "N66": [1.03, 10.37, 4.73], "N67": [7.4, 1.51, 0.98], "N77": [-1.25, 2.83, 1.79], "N85": [4.82, 2.33, 1.32], "N99": [9.78, 5.0, 2.92], "N106": [8.96, 4.3, 10.33], "N109": [10.72, 10.94, 1.76]}}, {"charge": "−3", "unpaired_electrons": 0, "lowest_of_the_charges_tried_at_fermi_levels": "above 2.63 eV", "formation_energy_in_hse06_ev": 8.21, "formation_energy_in_r2scan_ev": 6.24, "correction_included_in_hse06_ev": 1.2, "bonds_of_the_added_N": "Al at 1.87, Al at 1.91, Al at 1.92, Al at 1.97 Å", "N_atoms_that_moved_over_1.2_angstrom_and_may_have_moved_the_defect": 2, "unpaired_electrons_tried_in_either_method": [0], "starts": {"HSE06": 2, "r²SCAN": 13}, "largest_force_ev_per_angstrom": 0.014, "relaxed_positions_of_atoms_that_moved_over_0.15_angstrom": {"Al7": [7.44, 2.56, 2.39], "Al11": [10.43, 9.76, 3.18], "Al19": [0.67, 1.62, 5.69], "Al22": [5.89, 2.52, 10.86], "Al25": [0.03, 2.06, 2.83], "Al31": [0.25, 9.28, 6.07], "Al38": [9.79, 2.57, 0.0], "Al52": [8.58, 4.64, 1.37], "Al53": [7.5, 10.26, 2.01], "N56": [0.48, 8.04, 2.54], "N60": [3.15, 0.34, 0.38], "N62": [5.7, 9.78, 2.13], "N66": [1.02, 10.37, 4.74], "N67": [7.18, 1.44, 0.96], "N77": [-1.16, 2.89, 1.78], "N80": [5.96, 1.19, 9.42], "N85": [4.57, 2.38, 1.2], "N99": [9.82, 5.11, 3.02], "N101": [9.84, 0.5, 6.75], "N103": [9.35, 1.18, 9.74], "N106": [8.98, 4.31, 10.32], "N109": [10.75, 10.95, 1.77]}}]}